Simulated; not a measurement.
{"material": "amorphous SiO₂/largely crystalline HfO₂ with an oxide layer of 75% Sc and 25% La", "family": "dipole layers between amorphous silica and largely crystalline hafnia", "design": {"dopant": "La", "codopant": "Sc", "share": 75}, "added_cations_1e14_per_cm2": {"La": 1.81, "Sc": 5.44}, "method": "Learned potentials made this structure. NEP89 quenched the two films, and PET-MAD relaxed them, and then, with every mass set to 25 u, melted the middle of the stack at 5000 K, held it at 3200 K for 4.5 ps, cooled it to 1400 K in 9 ps and then to 100 K, and relaxed it. r²SCAN at 500 eV (PAW, Γ point, dipole correction) then relaxed it for up to 12 steps, towards 0.12 eV/Å. Atoms tagged 0 stayed where the potentials put them, and those tagged 2 moved as one body. The undoped stacks' and crystalline oxides' values were calculated beforehand in the DFT code, with the same PAW files. A threshold shift is the vacuum step of a blank, which is the same stack with a layer of HfO₂, less this stack's.", "check_against_measurements": "This method missed its check: for six elements, differences between mean shifts were 0.32 V off, where 0.25 was allowed and predicting no change gives 0.44. That supports a large change's direction, and not its size. The other quantities are unchecked. Measured with Sc alone, in other stacks: −0.05 V for a whole film of its oxide, with fixed charge taken out (Adachi et al., ECS Transactions 11(4), 157, 2007).", "limits": "There is no silicon channel, gate metal or fixed charge, and the layer was put at the interface by hand. The potentials have no explicit long-range electrostatics. PET-MAD's energies favour large dipoles more than r²SCAN's do, so it probably exaggerates differences between layers. The slab's free faces can set its gap. The melt's height is fixed by an assumed volume for each oxide, which the added thickness mostly repeats.", "note": "This is one small glass. Its step scatters from glass to glass by 0.6 to 1.2 V, depending on the layer, so only the mean of many is a prediction. A state's shares are as the DFT code divides it among the atoms, and another division would give other shares.", "zero_of_the_shifts": "The blank only adds HfO₂ to HfO₂, which should shift nothing, yet its vacuum step lies 0.26 ± 0.05 V from that of the stack with no layer, for an unknown cause. So the zero of these shifts is unsure by about that much, and those from the blank were mostly more negative than the measured ones.", "threshold_shift_of_all_cells_V": {"mean": -0.344, "standard_error": 0.061, "cells": 128, "mean_from_the_stack_with_no_layer": -0.079}, "r2SCAN": {"vacuum_step_hafnia_less_silica_eV": -0.921, "slab_gap_eV": 3.928, "highest_filled_state_shares": {"O": 0.96, "Si": 0.0, "Hf": 0.04, "Sc": 0.0, "La": 0.0}, "lowest_empty_state_shares": {"O": 0.34, "Si": 0.0, "Hf": 0.31, "Sc": 0.34, "La": 0.0}, "threshold_shift_V": -0.462, "largest_force_left_eV_per_angstrom": 0.104, "dopants": {"La": {"effective_coordination_number": 5.63, "oxygen_bond_angstrom": 2.472, "share_of_its_oxygens_on_Si": 0.33, "share_of_its_oxygens_on_Hf": 0.58}, "Sc": {"effective_coordination_number": 4.54, "oxygen_bond_angstrom": 2.059, "share_of_its_oxygens_on_Si": 0.39, "share_of_its_oxygens_on_Hf": 0.52}}, "Si_O_Si_bridges": 43, "oxygens_on_one_Si": 10, "O_O_bonds": 0}, "structure_from_the_learned_potentials": {"cell_angstrom": [10.5, 10.5, 29.0], "elements": "O O O O O O O O Si O Si O O O Si O Si O O Si O Si O O Si Si Si O O O Si O O O Si O Si O O O Si O O O O O O O O Si Si Si Si O Si O O O O Si O O Si O Si O Si O O O Si Si Hf O O Hf Hf O O O O Hf O O O O O Hf O Hf O O O O Hf O O Hf O Hf O Hf O O O O O O Hf O O O O Hf Hf Hf O Hf O O Hf O O O Hf O Hf O O O Hf Hf O O Hf O Hf O O O Hf O Hf O O Sc O La O La O Sc O O O O Sc Sc O O O O Sc Sc", "tags": "00101010110110110010100000011110010101010110100010100010111100111010101121212222121221211112112121121212221122221211212211212212212211211112121111111111111111111111", "positions_angstrom": [[5.346, 7.885, 5.548], [6.791, 5.822, 5.948], [9.143, 9.352, 9.728], [0.037, 2.566, 6.764], [6.135, 6.158, 12.146], [3.437, 4.273, 8.183], [5.461, 8.814, 12.213], [1.665, 0.792, 5.796], [2.583, 9.487, 10.512], [6.858, 10.452, 10.4], [1.586, 2.216, 6.558], [7.456, 5.142, 10.116], [1.242, 10.093, 9.807], [2.336, 8.826, 7.294], [8.155, 0.156, 9.441], [1.711, 3.408, 9.971], [7.77, 0.373, 6.396], [4.191, 5.452, 5.924], [8.647, 6.203, 12.487], [1.474, 7.513, 7.77], [7.583, 3.854, 12.397], [8.383, 5.905, 6.218], [7.542, 0.557, 7.992], [5.347, 9.317, 7.744], [9.937, 8.491, 6.008], [5.214, 8.133, 8.859], [2.143, 9.734, 5.933], [3.938, 6.653, 11.075], [3.716, 9.7, 14.809], [3.873, 8.902, 9.673], [10.255, 10.347, 10.501], [5.153, 6.782, 7.943], [8.458, 3.424, 8.083], [1.457, 7.769, 20.197], [2.932, 2.97, 8.998], [3.057, 0.2, 11.512], [5.375, 6.476, 6.346], [7.315, 3.83, 15.199], [8.534, 5.994, 7.843], [2.081, 8.312, 11.541], [9.028, 3.075, 6.585], [7.421, 10.236, 13.082], [9.988, 4.82, 9.722], [8.937, 9.77, 6.097], [1.534, 5.598, 11.376], [9.098, 7.178, 5.471], [3.725, 9.862, 5.492], [1.899, 6.135, 6.991], [9.366, 1.173, 9.958], [8.52, 4.809, 8.953], [5.371, 7.361, 11.43], [2.922, 4.879, 6.752], [5.168, 9.394, 6.116], [10.449, 7.977, 7.462], [6.343, 10.243, 11.918], [0.84, 8.941, 5.229], [6.18, 7.739, 10.054], [1.104, 4.079, 14.847], [9.194, 8.338, 14.231], [0.644, 5.57, 15.407], [6.382, 10.398, 5.682], [2.355, 1.893, 7.944], [2.338, 6.869, 10.826], [4.044, 2.248, 9.965], [8.66, 6.854, 14.024], [8.192, 1.866, 5.888], [3.976, 1.582, 11.437], [2.261, 3.598, 5.96], [1.831, 7.138, 9.3], [8.988, 4.465, 5.733], [0.628, 4.329, 10.77], [7.45, 5.294, 11.746], [3.956, 2.344, 23.346], [0.573, 5.594, 17.036], [2.666, 4.097, 23.716], [5.889, 5.319, 15.6], [1.29, 4.096, 22.246], [0.168, 9.346, 21.95], [7.948, 5.839, 21.756], [7.942, 9.341, 21.755], [7.183, 6.729, 14.712], [3.952, 9.344, 23.347], [9.468, 2.018, 14.41], [5.421, 5.845, 21.948], [5.106, 7.594, 23.767], [5.345, 1.032, 12.096], [2.694, 9.344, 21.764], [3.865, 1.944, 16.987], [1.541, 4.235, 19.827], [8.378, 2.171, 19.685], [7.265, 2.222, 17.997], [7.912, 7.593, 23.708], [6.665, 0.91, 20.173], [2.918, 2.096, 15.134], [1.289, 7.597, 22.248], [4.323, 5.625, 19.166], [2.661, 0.594, 23.718], [2.776, 9.37, 19.426], [0.942, 9.209, 18.103], [3.958, 5.844, 23.344], [10.424, 2.2, 19.289], [6.541, 4.096, 22.241], [2.875, 0.55, 18.204], [10.353, 7.597, 23.771], [5.108, 4.095, 23.769], [2.664, 7.597, 23.72], [9.021, 4.316, 19.246], [4.964, 7.078, 16.292], [9.201, 9.344, 23.339], [2.698, 5.848, 21.763], [0.17, 2.346, 21.95], [5.417, 9.346, 21.951], [0.979, 0.196, 14.838], [9.202, 2.345, 23.34], [7.987, 2.188, 16.051], [0.144, 3.987, 18.2], [5.104, 0.595, 23.771], [5.294, 7.457, 18.308], [7.911, 0.597, 23.704], [10.351, 0.595, 23.768], [6.516, 10.49, 18.409], [5.389, 0.693, 16.845], [7.914, 4.097, 23.717], [6.453, 7.323, 20.068], [6.534, 0.596, 22.239], [7.944, 2.353, 21.756], [10.101, 9.213, 19.533], [0.173, 5.847, 21.955], [10.355, 4.093, 23.77], [8.73, 0.08, 19.009], [1.287, 0.596, 22.246], [9.202, 5.843, 23.342], [4.974, 3.699, 16.754], [4.832, 9.418, 19.119], [6.536, 7.596, 22.238], [4.005, 2.678, 18.986], [5.427, 4.076, 18.718], [3.166, 7.688, 18.294], [9.727, 2.886, 16.771], [2.696, 2.342, 21.764], [7.926, 6.032, 19.61], [5.418, 2.346, 21.95], [2.021, 2.071, 19.446], [6.763, 4.029, 20.166], [4.471, 4.921, 14.326], [9.36, 10.354, 13.869], [9.63, 5.675, 14.73], [6.24, 9.113, 15.2], [10.324, 10.337, 12.099], [2.197, 8.48, 16.139], [9.248, 7.461, 19.358], [9.194, 3.788, 13.482], [1.621, 6.709, 14.892], [1.777, 2.763, 17.465], [6.663, 5.675, 17.913], [3.216, 2.44, 12.558], [2.975, 3.865, 13.931], [2.48, 6.078, 19.673], [6.738, 8.718, 17.495], [0.063, 3.636, 12.088], [1.353, 0.29, 20.205], [7.909, 0.243, 15.658], [2.679, 0.463, 13.826], [0.749, 2.116, 15.63]]}, "structure_after_r2SCAN": {"cell_angstrom": [10.5, 10.5, 29.0], "elements": "O O O O O O O O Si O Si O O O Si O Si O O Si O Si O O Si Si Si O O O Si O O O Si O Si O O O Si O O O O O O O O Si Si Si Si O Si O O O O Si O O Si O Si O Si O O O Si Si Hf O O Hf Hf O O O O Hf O O O O O Hf O Hf O O O O Hf O O Hf O Hf O Hf O O O O O O Hf O O O O Hf Hf Hf O Hf O O Hf O O O Hf O Hf O O O Hf Hf O O Hf O Hf O O O Hf O Hf O O Sc O La O La O Sc O O O O Sc Sc O O O O Sc Sc", "tags": "00101010110110110010100000011110010101010110100010100010111100111010101121212222121221211112112121121212221122221211212211212212212211211112121111111111111111111111", "positions_angstrom": [[5.346, 7.885, 5.548], [6.791, 5.822, 5.948], [9.123, 9.301, 9.661], [0.037, 2.566, 6.764], [6.149, 6.126, 12.127], [3.437, 4.273, 8.183], [5.424, 8.758, 12.184], [1.665, 0.792, 5.796], [2.574, 9.434, 10.461], [6.841, 10.39, 10.371], [1.586, 2.216, 6.558], [7.416, 5.107, 10.075], [1.234, 10.02, 9.744], [2.336, 8.826, 7.294], [8.146, 0.121, 9.432], [1.716, 3.407, 9.967], [7.77, 0.373, 6.396], [4.191, 5.452, 5.924], [8.68, 6.059, 12.405], [1.474, 7.513, 7.77], [7.502, 3.756, 12.311], [8.383, 5.905, 6.218], [7.542, 0.557, 7.992], [5.347, 9.317, 7.744], [9.937, 8.491, 6.008], [5.214, 8.133, 8.859], [2.143, 9.734, 5.933], [3.923, 6.6, 11.059], [3.74, 9.485, 14.688], [3.867, 8.852, 9.64], [10.25, 10.263, 10.448], [5.153, 6.782, 7.943], [8.458, 3.424, 8.083], [1.528, 7.473, 20.024], [2.932, 2.97, 8.998], [3.079, 0.159, 11.421], [5.375, 6.476, 6.346], [7.484, 3.612, 15.065], [8.534, 5.994, 7.843], [2.1, 8.288, 11.535], [9.028, 3.075, 6.585], [7.44, 10.084, 13.032], [9.979, 4.817, 9.714], [8.937, 9.77, 6.097], [1.493, 5.583, 11.365], [9.098, 7.178, 5.471], [3.725, 9.862, 5.492], [1.899, 6.135, 6.991], [9.36, 1.113, 9.973], [8.52, 4.809, 8.953], [5.359, 7.303, 11.403], [2.922, 4.879, 6.752], [5.168, 9.394, 6.116], [10.449, 7.977, 7.462], [6.34, 10.162, 11.893], [0.84, 8.941, 5.229], [6.178, 7.71, 10.044], [1.178, 3.809, 14.774], [9.336, 8.127, 14.148], [0.735, 5.301, 15.3], [6.382, 10.398, 5.682], [2.355, 1.893, 7.944], [2.32, 6.834, 10.824], [4.075, 2.23, 9.919], [8.773, 6.658, 13.948], [8.192, 1.866, 5.888], [4.008, 1.538, 11.378], [2.261, 3.598, 5.96], [1.815, 7.137, 9.302], [8.988, 4.465, 5.733], [0.61, 4.304, 10.764], [7.428, 5.218, 11.702], [4.037, 2.034, 23.176], [0.648, 5.324, 16.928], [2.748, 3.787, 23.546], [6.031, 5.073, 15.51], [1.372, 3.786, 22.077], [0.25, 9.037, 21.78], [8.029, 5.53, 21.586], [8.024, 9.031, 21.585], [7.314, 6.51, 14.659], [4.034, 9.034, 23.177], [9.494, 1.779, 14.287], [5.503, 5.535, 21.779], [5.188, 7.284, 23.598], [5.35, 0.959, 12.082], [2.776, 9.035, 21.594], [3.947, 1.637, 16.827], [1.618, 3.936, 19.666], [8.452, 1.875, 19.535], [7.318, 1.949, 17.857], [7.994, 7.283, 23.538], [6.735, 0.611, 20.009], [2.997, 1.838, 15.001], [1.371, 7.287, 22.078], [4.393, 5.322, 18.971], [2.743, 0.285, 23.548], [2.864, 9.068, 19.282], [0.982, 8.921, 17.931], [4.04, 5.534, 23.174], [10.504, 1.904, 19.138], [6.623, 3.786, 22.072], [2.96, 0.237, 18.04], [10.434, 7.287, 23.602], [5.19, 3.785, 23.599], [2.746, 7.287, 23.55], [9.09, 4.014, 19.098], [5.063, 6.828, 16.144], [9.282, 9.034, 23.169], [2.78, 5.538, 21.593], [0.252, 2.037, 21.78], [5.498, 9.037, 21.782], [1.03, -0.045, 14.729], [9.284, 2.036, 23.17], [8.054, 1.92, 15.928], [0.215, 3.699, 18.074], [5.186, 0.286, 23.601], [5.356, 7.171, 18.155], [7.992, 0.287, 23.534], [10.433, 0.286, 23.598], [6.612, 10.193, 18.254], [5.465, 0.377, 16.68], [7.995, 3.788, 23.547], [6.523, 7.01, 19.902], [6.616, 0.286, 22.069], [8.026, 2.043, 21.586], [10.181, 8.907, 19.375], [0.255, 5.538, 21.785], [10.437, 3.784, 23.6], [8.813, -0.207, 18.868], [1.369, 0.286, 22.076], [9.284, 5.534, 23.172], [5.087, 3.375, 16.574], [4.911, 9.116, 18.974], [6.618, 7.286, 22.068], [4.067, 2.389, 18.805], [5.505, 3.761, 18.544], [3.23, 7.408, 18.129], [9.784, 2.59, 16.661], [2.778, 2.032, 21.595], [7.993, 5.73, 19.446], [5.5, 2.037, 21.781], [2.088, 1.752, 19.271], [6.83, 3.73, 20.0], [4.644, 4.685, 14.21], [9.414, 10.155, 13.813], [9.735, 5.457, 14.612], [6.272, 8.851, 15.094], [10.358, 10.192, 12.034], [2.202, 8.26, 15.982], [9.314, 7.156, 19.211], [9.109, 3.584, 13.413], [1.76, 6.395, 14.775], [1.838, 2.456, 17.306], [6.737, 5.362, 17.732], [3.211, 2.383, 12.466], [3.085, 3.689, 13.927], [2.553, 5.774, 19.488], [6.828, 8.418, 17.365], [0.02, 3.567, 12.038], [1.425, -0.028, 20.032], [8.026, -0.036, 15.604], [2.722, 0.247, 13.692], [0.807, 1.872, 15.503]]}, "run_times": ["melt and quench of 2 cells with the learned potential PET-MAD, 64 runs (164 atoms): 1,986 to 5,424 s each on 4 vCPUs (AMD EPYC, Intel Xeon).", "r²SCAN relaxation, 128 runs (164 atoms): 110 to 802 s each on 16 vCPUs (AMD EPYC, Intel Xeon).", "HSE06 single point, 4 runs (164 atoms): 373 to 626 s each on 16 vCPUs (AMD EPYC, Intel Xeon)."]}